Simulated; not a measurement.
{"formula": "Mg3CdTe4", "space_group": "P-43m", "property": "a dopant's or impurity's charge states, levels and formation energy", "of": {"defect": "Mn on Cd's site"}, "series": ["Guests on Cd's site in Mg3CdTe4 (P-43m)", "Mn on Cd's site in different crystals"], "results": {"r²SCAN+rVV10": {"method": {"name": "r²SCAN+rVV10 supercell at one k-point, searched from several starting structures in PBEsol, corrected for its size, and set against HSE06's band edges, with the energies of the states that are stable or nearly so from a larger supercell of 96 atoms", "program": "VASP 6.6.1 for the supercells and the alignment of the band edges, and our DFT code for the host's permittivities, gap in HSE06 and competing phases, with our own scripts for the search, the relaxations and the size correction", "known_error": "As it's run here, against 45 measured levels of 3d metals on a site (19 in Si or Ge), this method was 0.21 eV off on average, or 17% of the gap (101% at worst), and mostly too high, where guessing mid-gap is 24% off. Any that it didn't find in the gap (8) count as at its edge. That missed our pass mark, since it often mistook the change from one guest to another. As it's run here, 30 levels of 3d metals were 0.19 eV from measured ones on average, or 22% of their mean depth, and mostly too high. Any that it didn't find in the gap (1) count as at its edge. The tests of the method as it's run here weren't blind: the calculation, and our rules for which values count, were refined after results on those cases had been seen, though nothing was fitted to them. With earlier builds and no larger supercell, a blind test passed our mark on 28 levels of Ti to Cu, nearly all in tetrahedral semiconductors, whose depths were 0.18 eV from measured ones on average (21% of the mean depth), though both in gaps of over 3.5 eV were 0.8 eV too high. Formation energies were checked only for 8 interstitial 3d metals in Si, and were 0.43 eV (16%) from measured ones on average, and mostly too low.", "formation_energies": "They are VASP's, all raised by 0.01 eV, which is our DFT code's difference from it on single points at a charge of 0, each with its own elements. That is because VASP's PAW files here are lighter."}, "values": {"host_band_gap_in_HSE06_eV": 2.75, "stable_charges": [0], "transition_levels": [], "formation_energy_with_fermi_level_at_valence_band_top_eV": {"+2": 0.74, "+1": 0.13, "0": 0.11, "-1": 3.54}, "formation_energy_with_fermi_level_in_mid_gap_eV": 0.11, "growth_for_these_energies": {"favours_the_defect": "most", "chemical_potentials_from_elements_at_0_K_eV": {"Mn": -0.23, "Cd": 0.0}, "in_equilibrium_with": ["solid CdTe from the Materials Project", "solid MnTe from our own calculations"]}, "unpaired_electrons": {"0": 5}}, "bader_charges": {"method": "Bader's partition of r²SCAN+rVV10's density in our DFT code, on VASP's structures and spins, in units of e. They are usually much smaller than formal charges.", "by_the_cell's_charge": {"0": {"guest": 1.0, "atom_that_it_replaces": 0.62, "nearest_neighbours": [{"element": "Te", "count": 4, "mean_charge": -1.45, "in_the_perfect_crystal": -1.36}]}}}, "second_code": {"method": "Our DFT code repeated the stable states in r²SCAN+rVV10 as single points on VASP's structures and spins, with its own PAW files and its own energies of the elements. It then searched each for a lower electronic state, with the spin free and the atoms held. The structures, the band edges, any change in a larger supercell and any hydrogen-like estimate are taken from the first calculation, so those aren't checked.", "formation_energy_from_the_elements_in_mid_gap": {"VASP_eV": -0.13, "dft_eV": -0.12, "difference_as_percent": 4.8}, "search_by_charge": {"0": "It found no state more than 0.05 eV lower."}}}, "HSE06": {"method": {"name": "HSE06 supercell at one k-point, with the atoms relaxed from where r²SCAN+rVV10 left them after a search in PBEsol, and corrected for its size, with r²SCAN+rVV10's changes of energy in a larger supercell of 96 atoms", "program": "Our DFT code, after the semilocal runs in VASP 6.6.1, with our own scripts for the search, the relaxations and the size correction", "known_error": "As it's run here, against 45 measured levels of 3d metals on a site (19 in Si or Ge), this method was 0.18 eV off on average, or 16% of the gap (101% at worst), where guessing mid-gap is 24% off. Any that it didn't find in the gap (7) count as at its edge. That missed our pass mark, since it often mistook the change from one guest to another. As it's run here, 30 levels of 3d metals were 0.18 eV from measured ones on average, or 21% of their mean depth. Any that it didn't find in the gap (5) count as at its edge. The tests of the method as it's run here weren't blind: the calculation, and our rules for which values count, were refined after results on those cases had been seen, though nothing was fitted to them."}, "values": {"host_band_gap_eV": 2.75, "stable_charges": [0], "transition_levels": []}}, "DD-RSH-CAM": {"method": {"name": "DD-RSH-CAM supercell at one k-point, with the atoms relaxed from where r²SCAN+rVV10 left them after a search in PBEsol, and corrected for its size, with r²SCAN+rVV10's changes of energy in a larger supercell of 96 atoms", "program": "Our DFT code, after the semilocal runs in VASP 6.6.1, with our own scripts for the search, the relaxations and the size correction", "known_error": "As it's run here, against 42 measured levels of 3d metals on a site (19 in Si or Ge), this method was 0.23 eV off on average, or 19% of the gap (89% at worst), where guessing mid-gap is 24% off. Any that it didn't find in the gap (7) count as at its edge. That missed our pass mark, since it often mistook the change from one guest to another. It gave no value for 3 more. As it's run here, 27 levels of 3d metals were 0.44 eV from measured ones on average, or 51% of their mean depth. We count that as a miss. Any that it didn't find in the gap (7) count as at its edge. It gave no value for 3 more, which may be the harder ones. The tests of the method as it's run here weren't blind: the calculation, and our rules for which values count, were refined after results on those cases had been seen, though nothing was fitted to them."}, "values": {"host_band_gap_eV": 3.35, "stable_charges": [0], "transition_levels": []}}}, "agreement": "The functionals r²SCAN+rVV10, HSE06 and DD-RSH-CAM agree that this defect stays neutral, with no donor or acceptor level. These results aren't independent: the hybrids start from r²SCAN+rVV10's structures and spins, or from each other's, and try no other charge, and r²SCAN+rVV10 takes HSE06's band edges.", "formation_energy_from_the_elements_in_mid_gap": {"about": "The guest comes from its element at 0 K, and any atom that it replaces returns to its own, so no compound limits their chemical potentials. The Fermi level is in the middle of HSE06's gap, and each method has its own lowest charge there. The elements have r²SCAN's structures and magnetic orders in each method, but for weak moments and moves worth under 0.05 eV, and any change that r²SCAN found in a larger supercell is added in each. Unless it's noted otherwise, the r²SCAN and rev-vdW-DF2 values are VASP's, shifted by our DFT code's difference from it on single points in r²SCAN. The HSE06 value comes from the same code and supercells as its levels, with no dispersion forces. The rev-vdW-DF2 value comes from single points in VASP on r²SCAN's structures and spins, at each charge within 0.5 eV of the lowest in r²SCAN. HSE06's and rev-vdW-DF2's formation energies haven't been checked against measurements. HSE06's value rests on elemental Mn, and a hybrid is poorly suited to a magnetic metal.", "r²SCAN+rVV10": {"program": "VASP, shifted towards our DFT code", "charge": 0, "energy_eV": -0.12}, "HSE06": {"program": "our DFT code", "charge": 0, "energy_eV": -0.82, "by_charge_with_fermi_level_at_valence_band_top_eV": {"0": -0.82}}, "rev-vdW-DF2": {"program": "VASP, shifted towards our DFT code", "charge": 0, "energy_eV": 0.57}, "agreement": {"on_the_sign": "they disagree", "spread_eV": 1.39, "spread_as_percent_of_the_mean_size": 276}}, "explaining_quantities": {"about": "These are for the first supercell, and the charges that came out stable, except those whose energy is only an estimate. Each functional relaxes from the last one's structure, and stops once it's predicted to gain under 8 meV more (16 in r²SCAN, after its first step), so distances may be a few hundredths of an Å off its own minimum, or still the last one's. One k-point can split bonds that should be equal, by as much as 6% for a soft centre in a narrow gap, and so a splitting of that size doesn't show a real distortion. A guest's move off its site may be false too. Orbitals are Kohn–Sham ones at the supercell's one k-point, which misses the band edges, and count from that functional's own valence-band top with no correction for the cell's charge, so they aren't transition levels. The nearest atoms needn't all be bonded.", "host_band_edges_on_r²SCAN+rVV10's_structure_with_the_mean_potentials_aligned": {"r²SCAN+rVV10": {"valence_band_top_eV": 0.0, "conduction_band_bottom_eV": 2.4}, "HSE06": {"valence_band_top_eV": -0.29, "conduction_band_bottom_eV": 2.46}}, "host_static_permittivity_in_r²SCAN_principal_values": [7.9, 7.9, 7.9], "r²SCAN+rVV10": {"moments_and_shares": "within VASP's atomic spheres", "nearest_atoms_of_the_replaced_atom_Å": {"Te": [2.83, 2.83, 2.83, 2.83]}, "by_charge": {"0": {"nearest_atoms_Å": {"Te": [2.75, 2.75, 2.75, 2.75]}, "guest_off_its_site_Å": 0.0, "largest_move_of_a_host_atom_Å": 0.09, "the_cell's_moment_μB": 5, "moment_on_the_guest_μB": 4.4, "highest_filled_orbital": {"eV": -0.14, "percent_on_the_guest": 23}, "lowest_empty_orbital": {"eV": 2.85, "percent_on_the_guest": 90}}}}, "HSE06": {"moments_and_shares": "Hirshfeld's and Voronoi's, in our DFT code", "nearest_atoms_of_the_replaced_atom_Å": {"Te": [2.83, 2.83, 2.83, 2.83]}, "by_charge": {"0": {"no_atom_moved_in_this_functional": true, "nearest_atoms_Å": {"Te": [2.75, 2.75, 2.75, 2.75]}, "guest_off_its_site_Å": 0.0, "largest_move_of_a_host_atom_Å": 0.09, "the_cell's_moment_μB": 5, "moment_on_the_guest_μB": 4.64, "highest_filled_orbital": {"eV": -0.24, "percent_on_the_guest": 5}, "lowest_empty_orbital": {"eV": 3.56, "percent_on_the_guest": 14}}}}, "DD-RSH-CAM": {"moments_and_shares": "Hirshfeld's and Voronoi's, in our DFT code", "nearest_atoms_of_the_replaced_atom_Å": {"Te": [2.84, 2.84, 2.84, 2.84]}, "by_charge": {"0": {"nearest_atoms_Å": {"Te": [2.81, 2.81, 2.81, 2.81]}, "guest_off_its_site_Å": 0.0, "largest_move_of_a_host_atom_Å": 0.03, "the_cell's_moment_μB": 5, "moment_on_the_guest_μB": 4.81, "highest_filled_orbital": {"eV": -0.28, "percent_on_the_guest": 2}, "lowest_empty_orbital": {"eV": 4.27, "percent_on_the_guest": 2}}}}}, "structure": {"host": {"relaxed_in": "r²SCAN+rVV10", "relaxed_by": "our DFT code", "cell": {"a": 6.458}, "sites": [["Mg", "3c", 0, 0.5, 0.5], ["Cd", "1a", 0, 0, 0], ["Te", "4e", 0.2529, 0.2529, 0.2529]], "starting_structure": "an ordered model of a disordered alloy, made by putting other elements into a structure from the Materials Project or the Crystallography Open Database and relaxing it with the learned potential PET-OMat"}, "defect_in_r²SCAN+rVV10": {"supercell_vectors_Å": [[6.458, -6.458, 6.458], [6.458, -6.458, -6.458], [6.458, 12.917, 0.0]], "the_16_nearest_atoms_from_the_guest_by_charge_Å": {"0": [["Te", 1.59, 1.59, 1.58], ["Te", 1.6, -1.59, -1.57], ["Te", -1.59, 1.6, -1.57], ["Te", -1.59, -1.59, 1.58], ["Mg", 0.0, -3.21, -3.19], ["Mg", 0.0, 3.21, -3.2], ["Mg", -3.22, 0.0, -3.2], ["Mg", 3.22, 0.0, -3.2], ["Mg", 3.21, 0.0, 3.21], ["Mg", -3.21, 0.01, 3.21], ["Mg", 0.0, 3.22, 3.21], ["Mg", 0.0, -3.22, 3.21], ["Mg", -3.22, -3.22, 0.01], ["Mg", 3.23, 3.22, 0.01], ["Mg", -3.23, 3.23, 0.01], ["Mg", 3.23, -3.23, 0.01]]}}}, "notes": {"on all the methods": ["Charges from +3 to −3 were calculated, in a supercell of 48 atoms whose images lie 11.2 Å apart. There, at one mean-value k-point, away from Γ, VASP relaxed 44 defect structures with PBEsol, and then, with r²SCAN+rVV10, the best at each charge that the defect held. A relaxation stops, often at its first step in the second functional, once it is predicted to gain under 4 meV more in the first or 8 meV in the second (16 after its first step), and that gain is counted. One that runs out of steps may have up to 50 meV left. The size correction (after Kumagai and Oba) uses a static permittivity of 7.9. Of the structures in PBEsol, 8 began from random distortions, at charges of +1 and 0. Where PBEsol left other forms near the best there, the lowest few were relaxed in r²SCAN+rVV10 too. That stage found no clearly lower state that is counted.", "Only the nearest neighbours are listed, so longer bonds may be left out.", "Every value leaves out spin–orbit coupling, which in r²SCAN+rVV10 narrows the host's gap by 0.26 eV (11%).", "The host was relaxed with its symmetry kept. On a coarser k-mesh that both codes took, VASP's gap with the supercell's PAW files differs from our DFT code's in HSE06 by −0.081 eV (−3.0%), and in DD-RSH-CAM by −0.085 eV (−2.5%). The conduction-band bottom is set by our DFT code's gap, so depths below it from VASP's cells would change by as much against VASP's own.", "DD-RSH-CAM's share of exact exchange comes from the electronic permittivity in r²SCAN, and wasn't made self-consistent. Fitted to the screening in the random-phase approximation on r²SCAN's bands, its inverse range is 1.11 Å⁻¹.", "The search can still miss a lower structure. In 91 settled defects of a random sample, twelve further random starting structures at each charge that they held lowered the least energy at some Fermi level by over 0.1 eV in 11, in r²SCAN's first supercell. The median of those falls was 0.4 eV (17% of the gap), and the largest 1.9 eV. Counting unstable charges too, 27 of 424 states fell by over 0.1 eV. This record's values include no such further random structures.", "To scale any error here, 0.1 eV is 3.6% of this crystal's gap in HSE06. The tests and other runs of ours that the methods' notes cite mostly used earlier builds of the programs."], "on r²SCAN+rVV10": ["Aligned by the mean electrostatic potential, HSE06's valence-band top lies 0.29 eV below r²SCAN+rVV10's, and its conduction-band bottom 0.06 eV above r²SCAN+rVV10's, whose gap is 2.40 eV with the supercell's settings. Unless it is said below, a deep level stays put while those edges move, so its depth changes by that edge's shift.", "With r²SCAN+rVV10, VASP also relaxed the states that are stable or nearly so in a larger supercell, of 96 atoms whose images lie 15.8 Å apart, and corrected them likewise. That changed their energies by −0.01 eV at 0. One more state was run in that cell, but at a charge of +1, a carrier that was held in the first cell didn't stay localised there by our test, which can be too strict, so its energy is less sure. The results include those changes, while the structures are the first cell's. Any other charge takes the change of the nearest one that was repeated. Counting from the valence-band top, the first cell alone gave no level in the gap.", "The defect is neutral at every Fermi level, with no level in the gap. No positive state was found to be stable in the gap (though the crossing (+1/0) lies only 0.02 eV inside the valence band).", "At a charge of 0, with five unpaired electrons and 99% of the atoms' spin on one Mn, it has 4 Te at 2.75 Å, where Cd had 4 Te at 2.83 Å.", "These energies put the crystal 1 meV per atom above its competing phases of other formulas, which is within the functional's error, so it is taken as level with them, which narrows the chemical potentials' range or fixes them.", "Where Mn has a partly filled d or f shell, its levels are less sure, since r²SCAN misplaces such a shell.", "With the Fermi level at the valence-band top, the formation energy is 1.61 eV at a charge of +3. By these runs that charge is never stable, and in a larger cell the defect may not keep it.", "No formation energy is given at a charge of −3, where the spin that lay lowest in PBEsol had some of its charge in a band, so that the one that was kept may be an excited state.", "At a charge of +2 and −1, where it isn't stable, the last carriers may be the band's own, which only so small a cell holds near the defect. HSE06 often makes so wide a gap too narrow, by a few tenths of an eV or, in the widest, by over 2 eV, so levels may lie further from one edge or both than is given, and one just inside the true gap may be missed. The edges' error also passes into the formation energies of charged states, and of those with a shallow or localised carrier.", "The chemical potentials rest on energies at 0 K in r²SCAN+rVV10, by our DFT code, of the elements, the host and any competing phases, each relaxed within its symmetry and searched for lower magnetic states in small cells. Those phases were picked from lists of known and predicted crystals by earlier calculations and learned potentials' estimates, so one may have been missed. Unmeasured cells that seem to be only the host with a little of the guest weren't counted.", "The formation energy depends only on the difference between the two chemical potentials, and other pairs may give the same."], "on HSE06": ["Our DFT code then relaxed the perfect cell and eight of the defect's structures in HSE06, on the same lattice but without dispersion forces. The perfect cell's atoms hardly moved. The valence-band top and the gap of 2.75 eV are HSE06's by our DFT code for the crystal's own cell, whose atoms were relaxed likewise, but on a k-mesh and with its symmetry kept. That hardly changed the gap.", "At each structure's end our DFT code searched for a lower electronic state, with the net spin free. The atoms were held in that search, so it can miss a state that is lower only once they have moved. For the states that count it found none more than 0.03 eV lower.", "With r²SCAN+rVV10, VASP also relaxed the states that are stable or nearly so in a larger supercell, of 96 atoms whose images lie 15.8 Å apart, and corrected them likewise. That changed their energies by −0.01 eV at 0. One more state was run in that cell, but at a charge of +1, a carrier that was held in the first cell didn't stay localised there by our test, which can be too strict, so its energy is less sure. HSE06 wasn't run in that cell, and its energies at those charges are given the same changes. Any other charge takes the change of the nearest one that was repeated.", "The defect is neutral at every Fermi level, with no level found in the gap. No positive state was found to be stable in the gap (though the crossing (+1/0) lies only 0.32 eV inside the valence band). No negative state was found to be stable in the gap.", "Counting from the valence-band top, the study from r²SCAN+rVV10's energies, in the same gap, has no level in the gap.", "At a charge of 0, with five unpaired electrons and 93% of the atoms' spin on one Mn, it has 4 Te at 2.75 Å, where Cd had 4 Te at 2.83 Å.", "In HSE06 some of the charge is in a band at a charge of +3 and −3, so those are left out.", "The defect's own relaxation in HSE06 gained 0.04 eV at +2, 0.01 eV at +1, 0.00 eV at 0 and 0.01 eV at −1.", "Where Mn has a partly filled d or f shell, its levels are less sure, since its starting structures and spins come from semilocal functionals, and a hybrid too can misplace such a shell.", "HSE06 often makes so wide a gap too narrow, by a few tenths of an eV or, in the widest, by over 2 eV, so levels may lie further from one edge or both than is given, and one just inside the true gap may be missed."], "on DD-RSH-CAM": ["Our DFT code then relaxed the perfect cell and eight of the defect's structures in DD-RSH-CAM, on the same lattice but without dispersion forces. The perfect cell's atoms moved by up to 0.01 Å, which gained 0.00 eV, and the defect's structures were given the same moves beforehand. The valence-band top and the gap of 3.36 eV are DD-RSH-CAM's by our DFT code for the crystal's own cell, whose atoms were relaxed likewise, but on a k-mesh and with its symmetry kept. That narrowed the gap by 0.01 eV. DD-RSH-CAM's share of exact exchange falls from 100% at short range to 18% at long range, which is the inverse of the crystal's electronic permittivity, and is half way between at 0.4 Å.", "At each structure's end our DFT code searched for a lower electronic state, with the net spin free. The atoms were held in that search, so it can miss a state that is lower only once they have moved. For the states that count it found none more than 0.03 eV lower.", "With r²SCAN+rVV10, VASP also relaxed the states that are stable or nearly so in a larger supercell, of 96 atoms whose images lie 15.8 Å apart, and corrected them likewise. That changed their energies by −0.01 eV at 0. One more state was run in that cell, but at a charge of +1, a carrier that was held in the first cell didn't stay localised there by our test, which can be too strict, so its energy is less sure. DD-RSH-CAM wasn't run in that cell, and its energies at those charges are given the same changes. Any other charge takes the change of the nearest one that was repeated.", "The defect is neutral at every Fermi level, with no level found in the gap. No positive state was found to be stable in the gap (though the crossing (+1/0) lies only 0.20 eV inside the valence band). No negative state was found to be stable in the gap.", "Counting from the valence-band top, the study from r²SCAN+rVV10's energies, in HSE06's gap of 2.8 eV, has no level in the gap.", "At a charge of 0, with five unpaired electrons and 96% of the atoms' spin on one Mn, it has 4 Te at 2.81 Å, where Cd had 4 Te at 2.84 Å.", "In DD-RSH-CAM some of the charge is in a band at a charge of +3, +2, −1 and −3, so those are left out.", "The defect's own relaxation in DD-RSH-CAM gained 0.08 eV at +1 and 0.02 eV at 0.", "Where Mn has a partly filled d or f shell, its levels are less sure, since its starting structures and spins come from semilocal functionals, and a hybrid too can misplace such a shell."]}, "run_times": ["HSE06 single point, with a search for lower states, in our DFT code (48 atoms): 19 s on one H200.", "HSE06 relaxation, with a search for lower states, in our DFT code, 9 runs (48 atoms): 11 to 55 s each on one H200.", "HSE06 band edges of the host in our DFT code, 2 runs (8 atoms): 7 to 15 s each on 16 vCPUs (AMD EPYC).", "HSE06 relaxation of the host's own cell in our DFT code (8 atoms): 12 s on 8 vCPUs (Intel Xeon).", "DD-RSH-CAM single point, with a search for lower states, in our DFT code (48 atoms): 22 s on one H200.", "DD-RSH-CAM relaxation, with a search for lower states, in our DFT code, 9 runs (48 atoms): 21 to 84 s each on one H200.", "DD-RSH-CAM band edges of the host in our DFT code, 2 runs (8 atoms): 10 to 39 s each on 16 vCPUs (AMD EPYC, Intel Xeon).", "DD-RSH-CAM relaxation of the host's own cell in our DFT code (8 atoms): 51 s on 8 vCPUs (Intel Xeon).", "HSE06 single point of a reference in our DFT code, 2 runs (2 to 29 atoms): 22 to 716 s each on 8 vCPUs (AMD EPYC).", "r²SCAN+rVV10 single point, with a search for lower states, in our DFT code, 2 runs (48 atoms): 52 to 88 s each on 8 vCPUs (AMD EPYC).", "r²SCAN+rVV10 single point of a reference in our DFT code, 2 runs (2 to 29 atoms): 5 to 79 s each on 8 vCPUs (AMD EPYC)."]}